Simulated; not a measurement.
{"formula": "Sr3Cu2O5", "space_group": "Immm", "property": "surface energy and band edges", "of": {"face": "(1 1 2)", "terminations": ["SrO, with Cu at 0.48 Å beneath it as cut", "Cu, with O at 0.30 Å beneath it as cut"]}, "method": {"name": "r²SCAN on a slab, with HSE06 for the band edges that are marked so", "program": "dft", "known_error": "Magnets with a gap are untested, and on ten faces of other crystals ionisation energies were on average 0.8 eV too low in r²SCAN and 0.4 eV off in HSE06, and up to 1.7 and 1.1 too low."}, "notes": ["Those differ slightly, which adds to the error of any difference between the runs, and can by itself fail a check.", "The slab was started in the crystal's magnetic order, and no other was tried at the face.", "The band edges are the crystal's own, and leave out the face's states in the gap, which either side may hold.", "The moments are sizes, for each element's outermost atoms, however deep those lie. Each is within a sphere whose radius is about 0.4 of its atom's shortest bond, so a change in that bond at the face changes the value by that alone.", "The cut breaks 18.1 Sr–O (2.54 to 2.62 Å) and 5.4 Cu–O (1.96 Å) bonds per nm², for the two new faces together.", "The slab's two sides differ, so its energy and stress are their means, and any pair of numbers is in the order of the terminations.", "The slab's atoms weren't shaken in DFT, so any distortion that orders the orbitals at the face may have been missed. In our tests with a U on six faces whose ions have a choice of orbitals, shaking lowered two surface energies, by 12 and 23%.", "The slab is bare and stoichiometric. A learned potential (PET-OMat) chose its cut and starting positions, from which r²SCAN relaxed it, with its middle held. A reconstruction may have been missed.", "The remaining notes are on the crystal's structure and ground state.", "r²SCAN can choose the wrong magnetic order, or give one to a crystal that really has none."], "caution": "The crystal's structure or ground state is in some doubt; see the notes after the results.", "structure": {"cell": {"a": 3.483, "b": 3.917, "c": 20.451}, "sites": [["Sr", "2a", 0, 0, 0], ["Sr", "4i", 0, 0, 0.186], ["Cu", "4i", 0, 0, 0.4043], ["O", "2c", 0.5, 0.5, 0], ["O", "4i", 0, 0, 0.3091], ["O", "4j", 0.5, 0, 0.0954]], "relaxed_in": "r²SCAN", "starting_structure": "a calculated one, made by putting other elements into a structure from the Materials Project or the Crystallography Open Database and relaxing it with the learned potential PET-OMat", "slab": {"atoms": 80, "thickness_A": 20.2, "surface_cell": {"a": 5.24, "b": 10.56, "gamma": 91.7}}}, "values": {"mean_surface_energy_J_per_m2": 1.06, "ionisation_energy_eV": [3.48, 4.77], "electron_affinity_eV": [2.55, 3.83], "ionisation_energy_hse06_eV": [4.16, 5.63], "electron_affinity_hse06_eV": [1.3, 2.78], "filled_surface_states_above_valence_top_eV": 0.37, "empty_surface_states_below_conduction_bottom_eV": 0.23, "mean_tensile_surface_stress_averaged_over_directions_N_per_m": 0.4, "outer_atoms_move_out_from_slab_middle_A": [{"Sr": -0.12, "O": -0.07}, {"Cu": -0.22}], "moment_within_spheres_of_topmost_atoms_μB": [{"Cu": 0.3}, {"Cu": 0.01}], "their_moment_within_spheres_in_the_crystal_μB": [{"Cu": 0.47}, {"Cu": 0.47}]}, "ground_state": {"method": "r²SCAN", "program": "dft", "energy_above_hull_meV_per_atom": 3, "magnetic_order": "antiferromagnetic"}, "notes_on_the_results": {"notes": ["Another cut of this face gives 1.15 J/m², as the mean of its two sides.", "The remaining notes are on the crystal's structure and ground state.", "Without a U, the gap in r²SCAN of a compound with moments on an open d shell can be several times too narrow."]}, "run_times": {"this_property": ["The learned potential PET-OMat, first guess at the structure, which DFT may not use (20 atoms): 10 s on 4 vCPUs (AMD EPYC).", "The learned potential PET-OMat, screening and relaxations of candidate slabs, 4 runs: from 53 s (at most 96 atoms, 1 face) to 4.4 min (at most 200 atoms, 4 faces) on 16 vCPUs, summing to 9.1 min.", "r²SCAN relaxation in a fixed cell, 10 runs (spin-polarised, cell with vacuum): from 32 s (40 atoms, 25 k-points, 3 steps) to 6.6 min (80 atoms, 15 k-points, 6 steps) on 16 vCPUs (AMD EPYC), summing to 34 min.", "r²SCAN single point, 20 runs (spin-polarised): from 12 s (20 atoms, 126 k-points) to 5.1 min (80 atoms, 18 k-points, cell with vacuum) on 16 vCPUs, summing to 38 min.", "r²SCAN single point with band energies, 6 runs (spin-polarised): from 16 s (20 atoms, 72 k-points, bands at 1 k-point) to 7.8 min (80 atoms, 18 k-points, bands at 22 k-points, cell with vacuum) on 16 vCPUs, summing to 28 min.", "r²SCAN single point with band energies (20 atoms, 36 k-points, bands at 1 k-point, spin-polarised): 15 s on 4 vCPUs (AMD EPYC).", "HSE06 single point with band energies (20 atoms, 36 k-points, bands at 4 k-points, spin-polarised): 66 s on 16 vCPUs (AMD EPYC).", "HSE06 single point, 2 runs (40 atoms, spin-polarised, cell with vacuum): 55 min (8 k-points) and 68 min (16 k-points) on 16 vCPUs (AMD EPYC).", "HSE06 single point, 2 runs (60 atoms, 8 k-points, spin-polarised, cell with vacuum): 86 to 89 min each on 32 vCPUs (AMD EPYC).", "r²SCAN single point, 2 runs (spin-polarised, cell with vacuum): 3.6 min (60 atoms, 8 k-points) and 23 min (80 atoms, 18 k-points) on 16 vCPUs (AMD EPYC).", "HSE06 single point, unfinished (80 atoms, 4 k-points, spin-polarised, cell with vacuum): 5.0 h on 32 vCPUs (AMD EPYC).", "Together these used 322 vCPU-hours.", "These runs were for 5 cuts of its faces together."]}}